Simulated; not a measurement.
{"formula": "KEu2Si4O10F", "space_group": "P2_1/c", "property": "band gap", "method": {"name": "HSE06, without phonons or spin–orbit coupling", "program": "our DFT code", "known_error": "In our tests on three rock-salt chalcogenides of divalent europium, HSE06's gap was 1 to 1.5 eV narrower than the measured one, and we have no test on its other compounds."}, "notes": ["With divalent europium this gap depends on the code: VASP's is usually about 0.3 eV narrower than our DFT code's.", "HSE06 with spin–orbit coupling isn't set up here for magnets.", "Coordinates of k are in the reciprocal axes of the conventional cell.", "The remaining notes are on the crystal's structure and ground state.", "r²SCAN can make the volume of a compound of divalent Eu 5% too small.", "r²SCAN puts europium's filled 4f states too high, so the real gap may be much wider than r²SCAN's.", "r²SCAN can choose the wrong magnetic order, or give one to a crystal that really has none."], "caution": "The crystal's structure or ground state is in some doubt; see the notes after the results.", "structure": {"cell": {"a": 11.474, "b": 8.412, "c": 12.881, "beta": 123.36}, "sites": [["K", "4e", 0.1044, 0.2183, 0.073], ["Eu", "4e", 0.4186, 0.221, 0.9601], ["Eu", "4e", 0.4332, 0.0202, 0.7208], ["Si", "4e", 0.1238, 0.5343, 0.2427], ["Si", "4e", 0.1926, 0.5229, 0.9172], ["Si", "4e", 0.2474, 0.6556, 0.7319], ["Si", "4e", 0.2557, 0.6221, 0.5046], ["O", "4e", 0.027, 0.5432, 0.8615], ["O", "4e", 0.1247, 0.5621, 0.3695], ["O", "4e", 0.1258, 0.7098, 0.1888], ["O", "4e", 0.2056, 0.5779, 0.5983], ["O", "4e", 0.2157, 0.5163, 0.8024], ["O", "4e", 0.2474, 0.0744, 0.7643], ["O", "4e", 0.2641, 0.127, 0.5046], ["O", "4e", 0.2679, 0.6835, 1.0012], ["O", "4e", 0.4001, 0.5414, 0.5454], ["O", "4e", 0.403, 0.7198, 0.8102], ["F", "4e", 0.4277, 0.1878, 0.2866]], "relaxed_in": "r²SCAN", "starting_structure": "a measured one from the Crystallography Open Database"}, "values": {"band_gap_eV": 2.05, "gap_type": "direct", "valence_top_at": "Γ", "conduction_bottom_at": "Γ", "least_direct_gap_eV": 2.05, "band_gap_with_spin_orbit_eV": null}, "ground_state": {"method": "r²SCAN", "program": "our DFT code", "energy_above_hull_meV_per_atom": 0, "band_gap_eV": 0.15, "magnetic_order": "ferromagnetic", "kind_of_order_is_decided_in_this_method": false}, "notes_on_the_results": {"notes": ["Both edges belong to the majority spin.", "The valence bands are as high at the zone-boundary point k = (0.5, 0, 0), to within 0.01 eV.", "The remaining notes are on the crystal's structure and ground state.", "Going by its formulas, the lowest mixture of competing phases holds more trivalent Eu than the crystal does. r²SCAN binds that ion too weakly, and so puts the crystal too low against that mixture.", "The magnetic order is undecided, since the lowest states are too close to rank with confidence."]}, "run_times": {"this_property": ["Our DFT code, HSE06 single point with band energies (72 atoms, 6 k-points, bands at 1 k-point, spin-polarised): 70 s on 32 vCPUs (AMD EPYC)."]}}